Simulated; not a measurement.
{"formula": "SrV2SbO8", "space_group": "C2/m", "property": "magnetic ground state among collinear orders", "method": {"name": "r²SCAN+U (U = 1 eV on V)", "program": "dft", "known_error": "On oxides and halides with a U in our tests, it told rightly whether a magnet has a net moment or is an antiferromagnet in 158 of 184, missed measured ordered moments by 0.3 μB on average, and gave an order to 10 of 11 that really have none. Its competing phases and elements may have used any of our builds. Put on one zero, their energies agreed within 0.13 meV per atom in nine of ten, but about one magnetic run in fifty ended in another state."}, "notes": ["The values leave out spin–orbit coupling."], "caution": "Some of these results are doubtful; see the notes after them.", "values": {"magnetic_order": "none", "kind_of_order_is_decided_in_this_method": true, "net_moment_μB_per_formula_unit": 0.0}, "structure": {"cell": {"a": 8.501, "b": 5.759, "c": 7.354, "beta": 92.59}, "sites": [["Sr", "2a", 0, 0, 0], ["V", "4i", 0.3732, 0, 0.723], ["Sb", "2c", 0, 0, 0.5], ["O", "4i", 0.2358, 0, 0.5433], ["O", "4i", 0.2912, 0, 0.922], ["O", "8j", 0.0164, 0.2412, 0.2953]], "relaxed_in": "r²SCAN+U (U = 1 eV on V)", "starting_structure": "a calculated one from the Alexandria database"}, "ground_state": {"method": "r²SCAN+U", "program": "dft", "energy_above_hull_meV_per_atom": 86}, "notes_on_the_results": {"notes": ["No lower state came from starting with parallel or opposed spins.", "The ground state's Fermi level lies about 0.3 eV above a gap of about 3.0 eV, with 1 electron between them for every 12 atoms.", "The crystal comes out as a metal with its U, which suits insulators: a U favours moments, and an order of charges or orbitals that would open a gap can be missed."]}}